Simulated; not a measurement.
{"formula": "Ba3CdTc2O9", "space_group": "P-3m1", "property": "electric field gradients and quadrupole couplings", "method": {"name": "r²SCAN", "program": "dft", "known_error": "In our tests on 74 crystals, none a known magnet or with a U, 83 quadrupole couplings lay typically 10% from the measured ones, but small ones can be far off, and in four salts with nearly degenerate d orbitals Fe's Mössbauer splittings were mostly 1.6 to 3 times too large."}, "notes": ["The gradients are for atoms at rest. Vzz is the tensor's principal value of largest size. A coupling is the size of eQVzz/h, for the isotope's tabulated quadrupole moment Q (Stone, IAEA, INDC(NDS)-0833, 2021). A site's number counts its element's sites in the structure's order.", "The remaining notes are on the crystal's structure and ground state.", "r²SCAN can choose the wrong magnetic order, or give one to a crystal that really has none."], "caution": "Some of these results are doubtful; see the notes after them.", "structure": {"cell": {"a": 5.804, "c": 7.158}, "sites": [["Ba", "1a", 0, 0, 0], ["Ba", "2d", "1/3", "2/3", 0.3376], ["Cd", "1b", 0, 0, 0.5], ["Tc", "2d", "1/3", "2/3", 0.8403], ["O", "3e", 0.5, 0, 0], ["O", "6i", 0.1782, 0.8218, 0.6875]], "relaxed_in": "r²SCAN", "starting_structure": "a calculated one from the Alexandria database"}, "values": {"sites": {"Ba1": {"Vzz_1e21_V_per_m2": 2.44, "asymmetry": 0.95, "isotope": "137Ba", "quadrupole_coupling_size_MHz": 13.9, "highest_NQR_line_MHz": 7.94}, "Ba2": {"Vzz_1e21_V_per_m2": -3.12, "asymmetry": 0.42, "isotope": "137Ba", "quadrupole_coupling_size_MHz": 17.8, "highest_NQR_line_MHz": 9.15}, "Cd": {"Vzz_1e21_V_per_m2": -1.96, "asymmetry": 0.72}, "Tc": {"Vzz_1e21_V_per_m2": 4.29, "asymmetry": 0.11, "isotope": "99Tc", "quadrupole_coupling_size_MHz": 13.4, "highest_NQR_line_MHz": 2.23}, "O1": {"Vzz_1e21_V_per_m2": 6.4, "asymmetry": 0.4, "isotope": "17O", "quadrupole_coupling_size_MHz": 3.96, "highest_NQR_line_MHz": 1.15}, "O2": {"Vzz_1e21_V_per_m2": 7.11, "asymmetry": 0.4, "Vzz_axis": "towards a neighbouring Tc", "isotope": "17O", "quadrupole_coupling_size_MHz": 4.4, "highest_NQR_line_MHz": 1.28}}}, "ground_state": {"method": "r²SCAN", "program": "dft", "energy_above_hull_meV_per_atom": 0, "magnetic_order": "antiferromagnetic", "kind_of_order_is_decided_in_this_method": false}, "notes_on_the_results": {"notes": ["By Löwdin's projections, O1's p orbital along the axis of Vzz holds 1.56 electrons, and the two across it 1.70 each on average; O2's p orbital along the axis of Vzz holds 1.56 electrons, and the two across it 1.71 each on average. These counts move charge from anions to cations, so they compare only between sites with like neighbours, and to about 0.03 electron. In our tests an imbalance of under 0.2 electron followed the gradient poorly.", "The gradients are those of the magnetic state, whose order, uneven filling of the orbitals or slight distortion can give a site a gradient or an asymmetry that the structure's symmetry forbids. Where it makes a site's atoms differ, the largest is given. Vzz runs from +2.60 to +6.40 at O1 and from +5.01 to +7.11 at O2. An NQR line leaves out the hyperfine field of that order, which would split it.", "Where the asymmetry is near 1, Vzz's sign and axis say little.", "The remaining notes are on the crystal's structure and ground state.", "The magnetic order is in doubt, since the runs that ranked the orders may have filled the orbitals differently.", "In its magnetic order, a distortion strains the crystal by up to 1.5% and shifts atoms by up to 0.02 Å, which is averaged out in the structure that is given.", "Without a U, the gap in r²SCAN of a compound with moments on an open d shell can be several times too narrow."]}, "run_times": {"this_property": ["r²SCAN single point with electric field gradients (30 atoms, 144 k-points, spin-polarised): 42 s on 16 vCPUs (Intel Xeon).", "r²SCAN single point (30 atoms, 144 k-points, spin-polarised): 66 s on 16 vCPUs (Intel Xeon).", "Together these used 29 vCPU-minutes."]}}